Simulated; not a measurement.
{"formula": "Zn2SnTa2O8", "space_group": "C2/c", "property": "relaxed structure and formation energy", "method": {"name": "r²SCAN", "program": "dft", "known_error": "On oxides and halides in our tests, it missed measured formation enthalpies by 0.07 eV per atom and volumes by 1% on average. Its competing phases and elements may have used any of our builds. Put on one zero, their energies agreed within 0.13 meV per atom in nine of ten, but about one magnetic run in fifty ended in another state."}, "notes": ["A learned potential took the relaxation's first steps, and DFT finished it. No distortion of lower symmetry was looked for, except any that an order of spins or orbitals brings, so the crystal may be unstable against one.", "The values with spin–orbit coupling rest on a further run, with no atom moved. All the others leave it out.", "The hull is built from a list of measured and predicted phases of these elements, in the same method. Most of those were relaxed by a learned potential and then loosely by DFT, which in a few left the potential's cell as it was.", "In our tests the cohesive energies of 22 transition metals missed by 0.4 eV per atom on average, and a compound carries its elements' errors in proportion.", "A label such as O1 counts that element's sites, in the structure's order.", "Our list of phases has no other structure of this formula, so none was compared.", "The relaxed crystal is itself among the listed phases, one from the Materials Project.", "The gap in r²SCAN is typically 20 to 30% too narrow, by our tests."], "structure": {"cell": {"a": 20.809, "b": 5.871, "c": 5.381, "beta": 92.55}, "sites": [["Zn", "8f", 0.2211, 0.151, 0.2226], ["Sn", "4e", 0, 0.185, 0.25], ["Ta", "8f", 0.126, 0.3408, 0.7149], ["O", "8f", 0.0692, 0.1136, 0.6157], ["O", "8f", 0.0822, 0.4126, 0.0193], ["O", "8f", 0.1825, 0.3877, 0.4173], ["O", "8f", 0.199, 0.1496, 0.8539]], "relaxed_in": "r²SCAN", "before_relaxation": {"source": "a calculated one from the Materials Project", "space_group": "C2/c", "cell": {"a": 21, "b": 6.004, "c": 5.434, "beta": 91.6}, "sites": [["Zn", "8f", 0.2197, 0.1509, 0.2229], ["Sn", "4e", 0, 0.1785, 0.25], ["Ta", "8f", 0.1258, 0.3458, 0.7244], ["O", "8f", 0.068, 0.1266, 0.6253], ["O", "8f", 0.0824, 0.4098, 0.0359], ["O", "8f", 0.181, 0.3879, 0.421], ["O", "8f", 0.1992, 0.1515, 0.8562]]}}, "values": {"formation_energy_eV_per_atom": -2.33, "energy_above_hull_meV_per_atom": 73, "cohesive_energy_eV_per_atom": 5.78, "band_gap_eV": 2.95, "gap_is_direct": false, "least_direct_gap_eV": 2.98, "density_g_per_cm3": 7.48, "volume_Å3_per_atom": 12.63, "magnetic_order": "none", "formation_energy_with_spin_orbit_eV_per_atom": -2.324, "band_gap_with_spin_orbit_eV": 2.92, "least_direct_gap_with_spin_orbit_eV": 2.97, "dimensions_of_bonding": 3, "is_polar": false, "nearest_neighbours_Å": {"Ta–O": 1.84, "Zn–O": 1.94, "Sn–O": 2.4}, "neighbours": {"Zn": "6 O (4 at 1.94 to 2.09 and 2 at 2.67 to 2.74 Å) [ZnO₆ octahedron, uneven bonds, angles 67 to 117°; 1 more O at 3.25 Å]", "Sn": "6 O (2 at 2.40, 2 at 2.42 and 2 at 2.54 Å) [SnO₆ octahedron, angles 77 to 116°]", "Ta": "6 O at 1.84 to 2.24 Å [TaO₆ octahedron, uneven bonds, angles 72 to 105°]", "O1": "1 Ta at 1.84 Å and 2 Sn at 2.40 and 2.42 Å", "O2": "2 Ta at 1.96 and 1.99 Å (112° apart) and 1 Sn at 2.54 Å", "O3": "3 Zn (1 at 1.94, 1 at 2.67 and 1 at 2.74 Å) and 2 Ta at 2.05 and 2.24 Å", "O4": "3 Zn (1 at 1.96, 1 at 2.02 and 1 at 2.09 Å) and 1 Ta at 2.01 Å"}, "shortest_distances_of_other_pairs_Å": {"Zn–Zn": 2.97, "Zn–Ta": 3.19, "Ta–Ta": 3.28, "Sn–Sn": 3.46, "Sn–Ta": 3.66}, "lowest_mixture_of_other_formulas": [{"formula": "SnTa2O6", "space_group": "C2/c", "share_of_atoms": 0.692, "formation_energy_eV_per_atom": -2.743, "structure_is_from": "the Materials Project"}, {"formula": "ZnO", "space_group": "P6_3mc", "share_of_atoms": 0.308, "formation_energy_eV_per_atom": -1.636, "structure_is_from": "the Materials Project"}], "energy_above_that_mixture_meV_per_atom": 73}, "notes_on_the_results": {"notes": ["Through its 6 O, Zn shares a face with 1 Ta, edges with 6 Zn, and corners with 6 Ta. Through its 6 O, Sn shares edges with 2 Sn, and corners with 8 Ta. Through its 6 O, Ta shares a face with 1 Zn, edges with 2 Ta, and corners with 6 Zn and 4 Sn.", "The formation energy is relative to hcp Zn, grey Sn, bcc Ta and O₂ molecules.", "No moments survive from a start with parallel spins.", "The band gap is indirect, from a point near k = (1, 0.31, 0) to the zone-boundary point k = (1, 0, 0). The least direct gap lies at the zone-boundary point k = (1, 0, 0). Here k is in the reciprocal axes of the conventional cell."]}, "run_times": {"relaxation_and_ground_state": ["The learned potential PET-MAD, first guess at the structure, which DFT may not use (26 atoms): 18 s on 4 vCPUs (Intel Xeon).", "r²SCAN single point, 3 runs (26 atoms): from 10 s (25 k-points) to 42 s (36 k-points, spin-polarised) on 4 vCPUs, summing to 80 s.", "r²SCAN relaxation (26 atoms, 36 k-points, 6 steps): 14 s on 4 vCPUs (AMD EPYC 9R45).", "r²SCAN single point with band energies, 2 runs (26 atoms, 36 k-points): 15 s (bands at 33 k-points) and 40 s (bands at 74 k-points) on 4 vCPUs.", "r²SCAN+SOC single point with band energies (26 atoms, 25 k-points, bands at 13 k-points): 21 s on 16 vCPUs (Intel Xeon).", "Together these used 17 vCPU-minutes."]}}